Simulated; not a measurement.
{"step": "CHOH* → CH* + OH*", "face": "NiSi(111)", "about": "Part of a network of reactions for the thermal atomic layer deposition of NiSi on itself. The slab was cut from the crystal at rev-vdW-DF2's lattice (a = 5.156, b = 3.364, c = 5.600 Å), and is 8.2 Å thick, with its lowest 57% of atoms held and Ni and Si outermost. In rev-vdW-DF2 it had the lowest surface energy, by only 1 to 3%, of 39 endings of 9 low-index faces that aren't polar, each in its smallest cell, at chemical potentials midway between those of the film's equilibria with its two neighbouring solids. In rev-vdW-DF2's tests of this slab with Cl, CO and an adatom, a finer k-mesh than the energies' moved an energy of adsorption by up to 0.01 eV (0.8%), a wider cell (where the site was the same) by 0.009 eV (0.7%), and more held layers by 0.03 eV (2.3%), where the percentages are of those energies' mean size.", "method": "Plane-wave PAW DFT in our DFT code. rev-vdW-DF2 made the structures and vibrations, from starts that learned potentials proposed, and r²SCAN+rVV10, optB88-vdW and RPBE are single points on those structures. optB88-vdW is close kin to rev-vdW-DF2, so their agreement shows little, and RPBE has no dispersion, so it binds large fragments too weakly. A star marks what is adsorbed. Each fragment is alone in its cell on a clean face, where a film that grows is crowded and rough. Energies are electronic, with no zero-point energy unless they say so. The slab is Ni42Si48, with its lowest 51 atoms held, in a cell of 1.16 nm² by 22.5 Å, with a dipole correction. Its k-mesh is 2×2 shifted for structures and 3×3 shifted for energies, which are extrapolated from a Gaussian smearing of 0.2 eV. Each energy had a search for lower electronic states. rev-vdW-DF2's also tested for a magnet, and the other methods have spin only where it found one. Wavenumbers are with the slab held still, so by the reduced mass the stretch of a bond to one of its atoms is too low, by up to about half where that atom is much the lighter. Reactants and products are each at their lowest found, and apart, from runs that aren't among those timed here. Atoms count as bonded within 1.22 times the sum of their covalent radii plus 0.1 Å, and hollows of different stacking aren't told apart.", "search": "The learned potential PET-MAD began 18 scans and 40 guesses with the bonds half made, and refined the lowest, which it also tried at 24 other places. Another learned potential climbed from 32 copies of the lowest tops. DFT tried 1 of the lowest paths, and a lower one may exist. Moves between sites and conformers are taken to be faster than the step. One calculator jumped between all these structures, which is the likely cause of any warning on its trajectory's energy.", "known_errors": ["Against 15 barriers of small molecules on Ru, Rh, Ir and NiAl, derived from measurements (three are those of functionals that match molecular beams, one of them RPBE), the mean absolute error was 0.41 eV (46% of the mean size) in rev-vdW-DF2, 0.50 (55%) in r²SCAN+rVV10, 0.35 (39%) in optB88-vdW and 0.16 (18%) in RPBE. On average rev-vdW-DF2 put the 7 from the gas 0.56 eV (77%) too low, the 5 splittings on the surface 0.29 eV (31%) too low and the 3 recombinations 0.28 eV (22%) too high. In rev-vdW-DF2, 29 differences between them of over 0.2 eV (0.87 on average) were 58% off, and 86% had the right sign. So rev-vdW-DF2 missed our pass mark (0.2 eV and 25%, with differences under 50% off and 85% right in sign). RPBE met it. Trends between faces are barely tested. No measured case had a halogen, a precursor or a large ligand, or was on Mo or a silicide.", "A random 162 steps were searched again on PET-MAD alone, about three times as hard and from another seed. In rev-vdW-DF2 its top was over 0.1 eV lower (about 14% of a typical barrier) in 24, and that much higher in 11. Only 10 of the lower ones were converged saddles that lead to the products, and those were at most 0.5 eV lower.", "As a test of the program alone, VASP made r²SCAN+rVV10 single points on the same structures for 1099 steps of smaller fragments without spin. Its barriers differed from our DFT code's by a mean 0.004 eV (0.6% of their mean size), and by at most 0.03."], "outcome": "The top is a saddle that was converged on DFT's forces, with a negative curvature along its mode. DFT relaxations from its two sides gave the structures before and after it. Those could stop at 0.05 eV/Å, so either may be a shelf and no true minimum.", "top_above_the_reactants_eV": {"rev-vdW-DF2": 0.09, "r²SCAN+rVV10": 0.09, "optB88-vdW": 0.06, "RPBE": 0.09, "range": "0.03 eV, of values near zero (0.03 eV without RPBE)"}, "reaction_energy_eV": {"rev-vdW-DF2": -1.66, "r²SCAN+rVV10": -1.78, "optB88-vdW": -1.7, "RPBE": -1.74, "range": "0.12 eV, 7% of their mean size (0.12 eV without RPBE)", "signs": "agree"}, "rates": {"about": "By transition-state theory, at kT/h over the highest in free energy of the top and the two sides, with no tunnelling, diffusion or count of equivalent paths. Where two fragments meet, a constant is per site, and is to be multiplied by both coverages. The adsorbate's atoms vibrate harmonically on a rigid slab, with imaginary modes and those under 50 cm⁻¹ raised to that, which understates the entropy of what is loosely bound.", "°C": [200, 300, 400], "forward": {"rev-vdW-DF2_zero_point_change_to_the_top_eV": -0.05, "rev-vdW-DF2_prefactor_over_the_top_at_300_°C_per_s": "8.3e+12", "log10_rate_constant_per_s": {"rev-vdW-DF2": [12.5, 12.6, 12.7], "r²SCAN+rVV10": [12.4, 12.6, 12.7], "optB88-vdW": [12.8, 12.9, 12.9], "RPBE": [12.4, 12.6, 12.7], "range": [0.4, 0.3, 0.2], "range_without_RPBE": [0.4, 0.3, 0.2]}}, "backward": {"rev-vdW-DF2_zero_point_change_to_the_top_eV": 0.02, "rev-vdW-DF2_prefactor_over_the_top_at_300_°C_per_s": "1.3e+12", "log10_rate_constant_per_s": {"rev-vdW-DF2": [-6.7, -3.5, -1.2], "r²SCAN+rVV10": [-8.0, -4.6, -2.1], "optB88-vdW": [-6.8, -3.5, -1.2], "RPBE": [-7.7, -4.2, -1.8], "range": [1.3, 1.1, 0.9], "range_without_RPBE": [1.3, 1.1, 0.9]}}}, "in_rev-vdW-DF2": {"apart": {"CHOH*": "C to 2 Si; O to 1 Si", "CH*": "C to 1 Ni and 3 Si", "OH*": "O to 1 Si"}, "along_the_path": {"before": {"eV_against_the_top_on_the_structures_mesh": -0.09, "parting_C1–O3_Å": 1.54, "bonded": "C to 2 Si; O to 1 Si"}, "top": {"eV_against_the_top_on_the_structures_mesh": 0.0, "parting_C1–O3_Å": 1.83, "bonded": "C to 2 Si; O to 1 Si"}, "after": {"eV_against_the_top_on_the_structures_mesh": -1.71, "parting_C1–O3_Å": 3.99, "bonded": "C to 1 Ni and 3 Si; O to 1 Si"}}, "at_the_top": {"bonds_to_the_slab_Å": {"C1–Si(s)": [1.89, 1.92], "O3–Si(s)": [1.82]}, "own_bonds_Å": {"C1–H2": 1.1, "O3–H4": 0.98}, "bader_charge_e": -1.65, "bader_charges_e": {"C1": -1.13, "H2": 0.08, "O3": -1.17, "H4": 0.56}, "work_function_eV": {"clean": 4.92, "with_it": 4.48}, "largest_move_of_a_slab_atom_Å": 0.22, "wavenumbers_cm-1": "406i 186 258 420 510 572 617 854 939 979 3028 3502", "structure_Å": "C1 0.00 0.00 0.99; H2 -0.38 -0.22 1.99; O3 1.35 1.14 1.46; H4 0.89 1.93 1.82; Si(s) -0.96 0.97 -0.33; Si(s) 0.85 -1.24 -0.20; Si(s) 2.27 1.51 -0.07"}}, "run_times": ["a search for a fragment's poses with the learned potential PET-MAD (94 atoms): 315 s on 16 vCPUs (AMD EPYC).", "a search for a step's saddles with the learned potential PET-MAD (94 atoms): 840 s on 16 vCPUs (AMD EPYC).", "rev-vdW-DF2 search for a saddle and its ends in our DFT code, with the learned potential PET-MAD choosing the steps (94 atoms): 555 s on 16 vCPUs (AMD EPYC).", "rev-vdW-DF2 relaxation of a slab in our DFT code (90 atoms): 40 s on 16 vCPUs (AMD EPYC).", "rev-vdW-DF2 single point on a slab in our DFT code, with a search for lower electronic states, 3 runs (90 to 94 atoms): 17 to 299 s each on 16 vCPUs (AMD EPYC).", "r²SCAN+rVV10 single point on a slab in our DFT code, with a search for lower electronic states, 2 runs (90 to 94 atoms): 106 to 180 s each on 16 vCPUs (AMD EPYC).", "optB88-vdW single point on a slab in our DFT code, with a search for lower electronic states, 2 runs (90 to 94 atoms): 37 to 64 s each on 16 vCPUs (AMD EPYC).", "RPBE single point on a slab in our DFT code, with a search for lower electronic states, 2 runs (90 to 94 atoms): 27 to 52 s each on 16 vCPUs (AMD EPYC).", "searches for saddles and their ends with a learned potential, and not DFT (94 atoms): 17 s on one shared H100.", "rev-vdW-DF2 force constants of an adsorbate by finite differences in our DFT code (94 atoms): 451 s on 16 vCPUs (AMD EPYC)."]}